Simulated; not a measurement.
{"formula": "YNbO4", "space_group": "I4_1/a", "property": "point defect", "of": {"defect": "N on O's site"}, "method": {"name": "HSE06 supercell at one k-point, with the atoms held where r²SCAN left them after a search in PBEsol, and corrected for its size", "program": "VASP 6.6.1, with our DFT code for the band gap and the permittivities, and pydefect 0.10.1 for the correction", "known_error": "Only two deep acceptors' levels were checked, which were 0.06 and 0.13 eV deeper than measured."}, "notes": ["Charges from +3 to −1 were calculated, in a supercell of 60 atoms whose images lie 9.9 Å apart. There, at one mean-value k-point, away from Γ, VASP relaxed 14 defect structures with PBEsol, and then, with r²SCAN, the best at each charge that the defect held. A relaxation stops, often at its first step in the second functional, once it is predicted to gain under 4 meV more in the first or 8 meV in the second, and that gain is counted. One that runs out of steps may have up to 50 meV left. The size correction (after Kumagai and Oba) uses a static permittivity of 14 to 21 by axis.", "In such a compound of Nb, HSE06's gap may be too wide as well as too narrow, and the levels' depths err with it.", "The remaining notes are on the crystal's structure and ground state.", "A measured crystal that otherwise matches it is reported with a distortion to a lower symmetry, which the calculated one lacks.", "In a wide-gap oxide of Ti, V, Nb, Ta, Mo or W, the gap in r²SCAN is typically 0 to 15% below the measured edge of absorption, by our tests."], "caution": "Some of these results are doubtful; see the notes after them.", "values": {"host_band_gap_eV": 5.46, "stable_charges": [3, 1, -1], "further_charges_may_be_stable": true, "transition_levels": [{"charges": "+3/+1", "above_valence_band_eV": 1.85, "below_conduction_band_eV": 3.6}, {"charges": "+1/-1", "above_valence_band_eV": 2.0, "below_conduction_band_eV": 3.46}]}, "structure": {"origin_choice": 2, "cell": {"a": 5.198, "c": 10.983}, "sites": [["Y", "4a", 0, 0.25, 0.125], ["Nb", "4b", 0, 0.25, 0.625], ["O", "16f", 0.1774, 0, 0.2853]], "relaxed_in": "r²SCAN", "starting_structure": "a calculated one from the Materials Project"}, "ground_state": {"method": "r²SCAN", "program": "our DFT code", "energy_above_hull_meV_per_atom": 0, "magnetic_order": "none"}, "notes_on_the_results": {"notes": ["VASP then ran HSE06 on five of the defect's structures and on the perfect cell, with the atoms held. Those are the states that were stable in r²SCAN or might become so, and the hybrid hasn't tested any other charge. The valence-band top is the perfect cell's highest level, moved by r²SCAN's step from its k-point to the true top, and the gap of 5.5 eV is HSE06's by our DFT code.", "As the Fermi level rises through the gap, the defect's charge goes from +3 to +1, then −1. (+3/+1) lies 1.85 eV above the valence-band top and 3.60 eV below the conduction-band bottom. It takes more than one electron at once, but there the charge +2 lies 0.00 eV higher, so near that a negative U isn't shown. (+1/−1) lies 2.00 eV above the valence-band top and 3.46 eV below the conduction-band bottom. It takes more than one electron at once (negative U), and there the charge 0 lies 0.17 eV higher.", "Counting from the valence-band top, the study from r²SCAN's energies, in the same gap, has (+3/+2) at 1.65 eV; (+2/+1) at 1.79 eV; (+1/0) at 1.88 eV; (0/−1) at 1.90 eV.", "At a charge of −1, it has 2 Nb at 1.88 to 2.33 Å and 2 Y at 2.37 Å, where O had 1 Nb at 1.87 Å and 2 Y at 2.34 to 2.37 Å. At a charge of +1, it has 1 O at 1.47 Å, 1 Nb at 2.01 Å and 2 Y at 2.41 Å, where O had 1 Nb at 1.87 Å and 2 Y at 2.34 to 2.37 Å, and lies 0.3 Å off the site, and one O atom has moved 1.0 Å towards the defect's site. At a charge of +3, it has 2 O at 1.43 Å and 1 Y at 2.51 Å, where O had 1 Nb at 1.87 Å and 2 Y at 2.34 to 2.37 Å (of which 1 Y is now 3.53 Å away and 1 Nb is now 2.08 Å away), and lies 1.3 Å off the site.", "No charge more positive than +3 was calculated, though it may reach one, so a level may be missing. Only the nearest neighbours are listed, so longer bonds may be left out.", "Another form of this crystal is 3 meV per atom lower, so this one may be unstable to a distortion that this supercell can't hold."]}, "run_times": {"this_property": ["Our DFT code, r²SCAN single point (12 atoms, 75 k-points): 5 s on 4 vCPUs (AMD EPYC).", "Our DFT code, HSE06 single point with band energies (12 atoms, 32 k-points, bands at 3 k-points): 29 s on 16 vCPUs (AMD EPYC).", "Our DFT code, r²SCAN single point with band energies (12 atoms, 128 k-points, bands at 4 k-points): 8 s on 4 vCPUs (AMD EPYC).", "Our DFT code, r²SCAN DFPT Γ-point phonons, permittivity and Born charges with their ground state (12 atoms, 75 k-points, further k-points of its own for the field's response): 14 s on 16 vCPUs (AMD EPYC).", "pydefect, finite-size charge corrections, 19 runs: 2 to 4 s each on 4 vCPUs (AMD EPYC), summing to 49 s.", "Its runs, timed or not, include those on the perfect crystal, and the semilocal search for the defect's structures."]}}